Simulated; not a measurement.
{"material": "R-3c InF₃(01-12) on Imma Zn₂SnO₄(011) [spinel (111)]", "family": "junctions of semiconductors and insulators", "design": {"substrate": "Zn2SnO4", "film": "InF3", "fit": 1}, "method": "One abrupt interface between two stoichiometric slabs in vacuum, at 0 K, with the film strained to the substrate. Indices are on the axes of each space group's standard setting. Each crystal was relaxed beforehand in r²SCAN+rVV10 in VASP. The learned potential PET-MAD ranked its faces and endings, and with D3 chose the arrangement, and but for magnetic metals and some other magnets set the film's thinning and inner displacements and each slab's far face, which DFT holds as they are. r²SCAN+rVV10 in our DFT code (PAW, 480 eV, dipole correction) relaxed up to 6 Å on each side of the interface, and the same atoms of each slab alone, for up to three pairs of endings. The values are those of the pair with the highest work of separation less the cost of its two cuts, which is the potential's less what the bare slabs gain in DFT. Band edges are those of the unstrained bulk crystals in HSE06, plus any spin–orbit shift from r²SCAN in VASP, lined up by the atoms' potentials in each slab's middle, and followed to the interface along any field there.", "check_against_measurements": {"summary": "The valence offsets were compared with published measurements on 103 pairs, whatever face was measured, and the conduction offsets on 40, many of them derived from measured gaps. They were 0.91 and 0.93 eV off (root mean square). Half of the valence offsets were within 0.38 eV, but 19 missed by over 1 eV, and the worst by 3.9 eV. Sorted afterwards, those with a face that is said to be made neutral by a partly filled plane, or with a warning of a field, did no better than predicting no change, and those with a gap of over 6 eV were about 1.2 eV off. The work and the dipole are unchecked. About a fifth of the library was added after this comparison: most of its magnets, ordered alloys and semimetals, every crystal of over 24 atoms, and those with Pr, Nd or a noble gas.", "properties": {"valence offset": {"bar": "missed, with a mean error in a change of 0.92 eV, against a bar of 0.35 and 1.76 for predicting no change", "least_change_taken_as_resolved": "0.95 eV"}, "conduction offset": {"bar": "missed, with a mean error in a change of 0.70 eV, against a bar of 0.35 and 1.42 for predicting no change", "least_change_taken_as_resolved": "0.95 eV"}}}, "known_limit": "Our DFT code often warns that a k-mesh, which is shifted off Γ, lacks the crystal's symmetry. For 107 bulk crystals with that warning, the HSE06 gaps were within 0.1 eV of VASP's. Its effect on the slabs is untested.", "warnings": ["Zn₂SnO₄ is a small ordered cell, which stands for a crystal whose mixed atoms are usually disordered. Its gap and band edges may differ from a random one's by a few tenths of an eV.", "Nothing tests how far the two crystals would react in time, or whether this interface could be grown. Other faces, endings or oxygen contents can give very different values."], "caution": "Some of these results are doubtful; see the notes after them.", "substrate": {"formula": "Zn2SnO4", "space_group": "Imma", "lattice_lengths_A": [5.984, 6.236, 8.66], "face": "(011)", "cells_in_the_ending": 2, "outer_planes_before_relaxing": "O₄, Zn₂ at 0.7 Å, Sn₂ at 1.3 Å, Zn₂ at 1.8 Å", "on_the_relaxed_bare_face": "each element's outermost atom lies at a depth of 0.0 Å for O, 0.7 Å for Zn and 1.1 Å for Sn", "hse06_gap_eV": 2.82, "r2scan_rvv10_gap_without_spin_orbit_coupling_eV": 1.53, "spin_orbit_coupling_included": true, "bare_ionisation_energy_eV": 8.13, "bare_electron_affinity_eV": 5.31}, "film": {"formula": "InF3", "space_group": "R-3c", "lattice_lengths_A": [5.083, 5.083, 14.821], "face": "(01-12)", "cells_in_the_ending": 1, "outer_planes_before_relaxing": "F, F₂ at 1.3 Å, In₂ at 1.9 Å, F₂ at 2.5 Å (the cut goes through a plane of F₂, and leaves it partly filled, with F)", "on_the_relaxed_bare_face": "each element's outermost atom lies at a depth of 0.0 Å for F and 1.3 Å for In", "note": "The lattice lengths are the unstrained crystal's, and the bare levels the strained film's.", "hse06_gap_eV": 6.44, "r2scan_rvv10_gap_without_spin_orbit_coupling_eV": 5.04, "spin_orbit_coupling_included": true, "bare_ionisation_energy_eV": 10.47, "bare_electron_affinity_eV": 4.03}, "fit": "2 cells of InF₃(01-12) on 2 of Zn₂SnO₄(011), with [01-1-1] along [100], in 63.9 Å² and 220 atoms; the film is strained by +5.0% and +4.2% in the plane and +0.1% along its normal", "values": {"valence_offset_eV": -2.01, "conduction_offset_eV": 1.61, "work_of_separation_J_per_m2": 1.95, "shortest_distance_across_A": 1.97, "interface_dipole_eV": 0.33, "alignment": "straddling (type I), with the lower conduction edge in Zn₂SnO₄ and the higher valence edge in Zn₂SnO₄"}, "standard_errors": {}, "definitions": {"valence_offset_eV": "The film's valence edge less the substrate's.", "conduction_offset_eV": "The film's conduction edge less the substrate's.", "work_of_separation_J_per_m2": "The energy to part the interface into two relaxed slabs, with the film still strained.", "shortest_distance_across_A": "The shortest distance between an atom of the substrate and one of the film.", "interface_dipole_eV": "How far joining raises the film's levels against the substrate's, from where a common vacuum level puts them."}, "search": ["the learned potential PET-MAD, with D3's dispersion, relaxed 64 placings of 3 pairs of endings, and has a work of separation of 1.96 J/m² for this one", "Zn₂SnO₄(011) is made neutral by a partly filled outer plane, and ends, before relaxing and in 2 cells of its face, in O₄, Zn₂ at 0.7 Å, Sn₂ at 1.3 Å, Zn₂ at 1.8 Å", "InF₃ ends, before relaxing and in one cell of its face, in F, F₂ at 1.3 Å, In₂ at 1.9 Å, F₂ at 2.5 Å (the cut goes through a plane of F₂, and leaves it partly filled, with F)", "Zn₂SnO₄'s indices are on its ordered cell's axes, and its (011) is the (111) face of its parent spinel"], "other_endings": ["in the same DFT with Zn₂SnO₄ ending in another arrangement of the same planes, which ranks 0.13 J/m² behind: valence offset −2.14 eV, conduction offset +1.49 eV, dipole −0.30 eV and work of separation 1.83 J/m², with a bare ionisation energy of 8.63 eV for Zn₂SnO₄ and F–Zn nearest across (its joined cell's furthest atom, of F, moved 2.31 Å; less sure, for a rearranged joined cell, a rearranged bare slab, the start of a reaction or of mixing and a slab that may have changed form)", "in the same DFT with Zn₂SnO₄ ending in O₄, Zn₄Sn₂ at 1.3 Å, O₈ at 2.5 Å, which ranks 0.60 J/m² behind: valence offset −2.76 eV, conduction offset +0.87 eV, dipole −0.36 eV and work of separation 1.36 J/m², with a bare ionisation energy of 8.07 eV for Zn₂SnO₄ and F–Zn nearest across (its joined cell's furthest atom, of O, moved 2.27 Å; less sure, for a rearranged joined cell, a rearranged bare slab, the start of a reaction or of mixing and a slab that may have changed form)"], "bonding": "shortest distance across 1.97 Å (F–Zn, the film's atom first); contacts within 1.17 times their covalent radii and 0.7 Å of both atoms' shortest: F–Zn 4.7 per nm² at 1.97–2.06 Å, F–Sn 1.6 per nm² at 2.04 Å, In–O 6.3 per nm² at 2.11–2.15 Å", "structure": {"cell_A": [[5.984, 0.0, 0.0], [0.0, 10.671, 0.0], [0.0, 0.0, 57.6]], "symbols": "O O O O Zn Zn Sn Zn Zn Sn O O O O O O O O Zn Zn Sn Sn Zn Zn O O O O O O O O Zn Zn Sn Zn Zn Sn O O O O O O O O Zn Zn Sn Sn Zn Zn O O O O O O O O Zn Zn Sn Zn Zn Sn O O O O O O O O Zn Zn Sn Sn Zn Zn O O O O O O O O Zn Zn Sn Zn Zn Sn O O O O O O O O Zn Zn Sn Sn Zn Zn O O O O O O O O Zn Zn Sn Zn Zn Sn O O O O O O O O Zn Zn Sn Sn Zn Zn O O O O F F F In In F F F F F F In In F F F F F F In In F F F F F F In In F F F F F F In In F F F F F F In In F F F F F F In In F F F F F F In In F F F F F F In In F F F F F F In In F F F", "substrate_atoms": 140, "positions_from_the_learned_potential_A": [[2.61, 8.49, 6.76], [5.64, 3.16, 6.74], [5.6, 6.49, 6.88], [2.66, 1.16, 6.88], [4.19, 7.5, 7.92], [1.15, 7.53, 7.51], [5.78, 4.77, 7.94], [1.23, 2.18, 7.91], [4.21, 2.19, 7.59], [2.79, 10.12, 7.94], [0.11, 3.23, 9.21], [3.21, 8.62, 9.22], [2.95, 3.02, 9.0], [0.01, 8.36, 9.0], [4.45, 5.8, 9.19], [1.33, 5.84, 8.97], [1.47, 0.47, 9.18], [4.34, 0.53, 8.98], [2.84, 4.82, 9.85], [5.83, 10.15, 9.84], [0.0, 6.78, 10.32], [2.98, 1.45, 10.33], [5.98, 3.35, 11.1], [2.99, 8.69, 11.1], [4.37, 2.33, 11.65], [1.61, 2.32, 11.66], [1.38, 7.67, 11.65], [4.61, 7.65, 11.66], [0.01, 5.23, 11.66], [2.99, 10.56, 11.67], [2.97, 4.96, 11.81], [5.96, 10.29, 11.81], [1.5, 5.92, 12.91], [4.49, 5.92, 12.91], [2.99, 3.25, 12.91], [4.49, 0.58, 12.91], [1.5, 0.58, 12.91], [0.0, 8.59, 12.91], [2.99, 1.54, 14.02], [0.0, 6.87, 14.02], [0.0, 1.33, 14.17], [2.99, 6.67, 14.17], [1.59, 4.17, 14.17], [4.39, 4.17, 14.17], [4.59, 9.5, 14.17], [1.4, 9.5, 14.17], [0.0, 3.17, 14.89], [2.99, 8.51, 14.89], [2.99, 5.07, 15.44], [0.0, 10.41, 15.44], [2.99, 1.64, 15.99], [0.0, 6.98, 15.99], [1.4, 0.65, 16.71], [4.59, 0.65, 16.71], [4.39, 5.98, 16.71], [1.59, 5.98, 16.71], [2.99, 3.48, 16.72], [0.0, 8.82, 16.72], [0.0, 3.28, 16.87], [2.99, 8.61, 16.87], [4.49, 4.23, 17.97], [1.5, 4.23, 17.97], [0.0, 1.56, 17.97], [1.5, 9.56, 17.97], [4.49, 9.56, 17.97], [2.99, 6.9, 17.97], [0.0, 10.52, 19.08], [2.99, 5.18, 19.08], [2.99, 10.31, 19.23], [0.0, 4.98, 19.23], [4.59, 2.48, 19.23], [1.4, 2.48, 19.23], [1.59, 7.81, 19.23], [4.39, 7.81, 19.23], [2.99, 1.48, 19.95], [0.0, 6.82, 19.95], [0.0, 3.38, 20.5], [2.99, 8.72, 20.5], [0.0, 10.62, 21.05], [2.99, 5.29, 21.05], [4.39, 9.63, 21.77], [1.59, 9.63, 21.77], [1.4, 4.29, 21.77], [4.59, 4.29, 21.77], [0.0, 1.79, 21.78], [2.99, 7.13, 21.78], [2.99, 1.58, 21.93], [0.0, 6.92, 21.93], [1.5, 2.54, 23.03], [4.49, 2.54, 23.03], [2.99, 10.54, 23.03], [4.49, 7.87, 23.03], [1.5, 7.87, 23.03], [0.0, 5.21, 23.03], [2.99, 8.83, 24.14], [0.0, 3.49, 24.14], [0.0, 8.62, 24.29], [2.99, 3.28, 24.29], [1.59, 0.79, 24.3], [4.39, 0.79, 24.3], [4.59, 6.12, 24.3], [1.4, 6.12, 24.3], [0.0, 10.46, 25.01], [2.99, 5.12, 25.01], [2.99, 1.69, 25.56], [0.0, 7.03, 25.56], [2.99, 8.93, 26.11], [0.0, 3.59, 26.11], [1.41, 7.94, 26.84], [4.6, 7.95, 26.83], [4.39, 2.59, 26.84], [1.58, 2.58, 26.84], [3.01, 0.09, 26.82], [5.97, 5.42, 26.81], [0.08, 10.55, 27.0], [2.97, 5.21, 26.96], [4.53, 0.84, 28.05], [1.51, 0.8, 28.11], [0.02, 8.83, 28.14], [1.51, 6.19, 28.06], [4.46, 6.15, 28.07], [2.96, 3.51, 28.1], [5.96, 7.05, 29.11], [2.99, 1.74, 29.13], [3.0, 6.88, 29.37], [0.0, 1.58, 29.39], [4.62, 9.87, 29.25], [1.38, 9.67, 29.57], [1.52, 4.49, 29.28], [4.31, 4.41, 29.33], [3.14, 8.73, 29.97], [5.93, 3.45, 29.67], [5.98, 0.04, 30.76], [2.81, 5.37, 30.76], [5.7, 6.73, 31.06], [3.02, 1.48, 31.08], [4.46, 5.46, 31.85], [1.45, 6.4, 31.79], [1.4, 0.84, 31.91], [4.39, 0.36, 31.88], [0.73, 9.0, 50.86], [1.95, 0.81, 49.54], [4.9, 0.46, 49.57], [0.6, 9.88, 49.13], [3.57, 7.19, 48.88], [5.16, 8.41, 48.52], [2.36, 8.79, 48.5], [3.41, 1.0, 47.02], [0.45, 10.52, 47.14], [4.49, 8.78, 45.68], [1.5, 8.25, 45.66], [3.24, 7.19, 45.16], [0.25, 9.86, 45.16], [2.0, 0.23, 44.61], [5.01, 0.83, 44.64], [5.87, 9.09, 43.27], [2.96, 7.96, 43.26], [0.83, 0.82, 41.91], [3.81, 0.22, 41.88], [5.58, 9.86, 41.37], [2.59, 7.19, 41.37], [4.34, 8.23, 40.82], [1.37, 8.83, 40.85], [2.23, 1.08, 39.48], [5.3, 10.63, 39.47], [3.17, 8.82, 38.12], [0.16, 8.22, 38.1], [1.94, 7.2, 37.6], [4.93, 9.86, 37.58], [0.7, 0.24, 37.07], [3.68, 0.8, 37.09], [4.7, 9.12, 35.64], [1.74, 7.93, 35.66], [5.69, 0.8, 34.42], [2.69, 0.21, 34.42], [4.42, 9.95, 33.76], [1.52, 7.18, 33.76], [3.12, 8.41, 33.21], [0.24, 8.86, 33.2], [4.71, 8.4, 31.24], [0.73, 3.67, 50.86], [1.95, 6.15, 49.54], [4.9, 5.8, 49.57], [0.6, 4.55, 49.13], [3.57, 1.85, 48.88], [5.16, 3.07, 48.52], [2.36, 3.46, 48.5], [3.41, 6.34, 47.02], [0.45, 5.18, 47.14], [4.49, 3.45, 45.68], [1.5, 2.91, 45.66], [3.24, 1.86, 45.16], [0.25, 4.52, 45.16], [2.0, 5.56, 44.61], [5.01, 6.16, 44.64], [5.87, 3.75, 43.27], [2.96, 2.63, 43.26], [0.83, 6.16, 41.91], [3.81, 5.55, 41.88], [5.58, 4.53, 41.37], [2.59, 1.85, 41.37], [4.34, 2.9, 40.82], [1.37, 3.5, 40.85], [2.23, 6.42, 39.48], [5.3, 5.29, 39.47], [3.17, 3.49, 38.12], [0.16, 2.88, 38.1], [1.93, 1.86, 37.6], [4.94, 4.52, 37.6], [0.68, 5.6, 37.06], [3.67, 6.12, 37.08], [4.78, 3.81, 35.66], [1.64, 2.63, 35.69], [5.77, 6.13, 34.25], [2.77, 5.55, 34.23], [4.52, 4.51, 33.74], [1.44, 1.78, 33.82], [3.34, 2.73, 33.51], [0.2, 3.35, 33.1], [2.51, 3.45, 31.37]], "relaxed_positions_A": [[2.61, 8.49, 6.76], [5.64, 3.16, 6.74], [5.6, 6.49, 6.88], [2.66, 1.16, 6.88], [4.19, 7.5, 7.92], [1.15, 7.53, 7.51], [5.78, 4.77, 7.94], [1.23, 2.18, 7.91], [4.21, 2.19, 7.59], [2.79, 10.12, 7.94], [0.11, 3.23, 9.21], [3.21, 8.62, 9.22], [2.95, 3.02, 9.0], [0.01, 8.36, 9.0], [4.45, 5.8, 9.19], [1.33, 5.84, 8.97], [1.47, 0.47, 9.18], [4.34, 0.53, 8.98], [2.84, 4.82, 9.85], [5.83, 10.15, 9.84], [0.0, 6.78, 10.32], [2.98, 1.45, 10.33], [5.98, 3.35, 11.1], [2.99, 8.69, 11.1], [4.37, 2.33, 11.65], [1.61, 2.32, 11.66], [1.38, 7.67, 11.65], [4.61, 7.65, 11.66], [0.01, 5.23, 11.66], [2.99, 10.56, 11.67], [2.97, 4.96, 11.81], [5.96, 10.29, 11.81], [1.5, 5.92, 12.91], [4.49, 5.92, 12.91], [2.99, 3.25, 12.91], [4.49, 0.58, 12.91], [1.5, 0.58, 12.91], [0.0, 8.59, 12.91], [2.99, 1.54, 14.02], [0.0, 6.87, 14.02], [0.0, 1.33, 14.17], [2.99, 6.67, 14.17], [1.59, 4.17, 14.17], [4.39, 4.17, 14.17], [4.59, 9.5, 14.17], [1.4, 9.5, 14.17], [0.0, 3.17, 14.89], [2.99, 8.51, 14.89], [2.99, 5.07, 15.44], [0.0, 10.41, 15.44], [2.99, 1.64, 15.99], [0.0, 6.98, 15.99], [1.4, 0.65, 16.71], [4.59, 0.65, 16.71], [4.39, 5.98, 16.71], [1.59, 5.98, 16.71], [2.99, 3.48, 16.72], [0.0, 8.82, 16.72], [0.0, 3.28, 16.87], [2.99, 8.61, 16.87], [4.49, 4.23, 17.97], [1.5, 4.23, 17.97], [0.0, 1.56, 17.97], [1.5, 9.56, 17.97], [4.49, 9.56, 17.97], [2.99, 6.9, 17.97], [0.0, 10.52, 19.08], [2.99, 5.18, 19.08], [2.99, 10.31, 19.23], [0.0, 4.98, 19.23], [4.59, 2.48, 19.23], [1.4, 2.48, 19.23], [1.59, 7.81, 19.23], [4.39, 7.81, 19.23], [2.99, 1.48, 19.95], [0.0, 6.82, 19.95], [0.0, 3.38, 20.5], [2.99, 8.72, 20.5], [0.0, 10.62, 21.05], [2.99, 5.29, 21.05], [4.39, 9.63, 21.77], [1.59, 9.63, 21.77], [1.4, 4.29, 21.77], [4.59, 4.29, 21.77], [0.0, 1.79, 21.78], [2.99, 7.13, 21.78], [2.99, 1.58, 21.93], [0.0, 6.92, 21.93], [1.5, 2.54, 23.03], [4.49, 2.54, 23.03], [2.99, 10.54, 23.03], [4.49, 7.87, 23.03], [1.5, 7.87, 23.03], [0.0, 5.21, 23.03], [2.99, 8.83, 24.14], [0.0, 3.49, 24.14], [0.0, 8.62, 24.29], [2.99, 3.28, 24.29], [1.59, 0.79, 24.3], [4.39, 0.79, 24.3], [4.59, 6.12, 24.3], [1.4, 6.12, 24.3], [0.0, 10.46, 25.01], [2.99, 5.12, 25.01], [2.99, 1.69, 25.56], [0.0, 7.03, 25.56], [2.99, 8.93, 26.11], [0.0, 3.59, 26.11], [1.41, 7.93, 26.85], [4.6, 7.95, 26.83], [4.39, 2.59, 26.84], [1.58, 2.58, 26.84], [3.01, 0.09, 26.82], [5.97, 5.42, 26.81], [0.08, 10.55, 27.0], [2.98, 5.21, 26.97], [4.53, 0.84, 28.04], [1.51, 0.81, 28.1], [0.02, 8.83, 28.14], [1.51, 6.19, 28.06], [4.46, 6.15, 28.07], [2.96, 3.51, 28.1], [5.96, 7.06, 29.11], [2.99, 1.74, 29.13], [3.0, 6.88, 29.38], [0.0, 1.58, 29.4], [4.63, 9.87, 29.25], [1.37, 9.66, 29.57], [1.53, 4.49, 29.29], [4.3, 4.41, 29.34], [3.15, 8.73, 29.96], [5.93, 3.46, 29.68], [5.98, 0.04, 30.76], [2.81, 5.36, 30.75], [5.71, 6.73, 31.04], [3.02, 1.48, 31.06], [4.45, 5.48, 31.85], [1.45, 6.38, 31.8], [1.42, 0.82, 31.9], [4.4, 0.38, 31.88], [0.72, 9.0, 50.85], [1.94, 0.81, 49.53], [4.89, 0.46, 49.55], [0.6, 9.88, 49.12], [3.56, 7.19, 48.87], [5.15, 8.41, 48.5], [2.35, 8.79, 48.48], [3.4, 1.0, 47.0], [0.44, 10.52, 47.12], [4.48, 8.78, 45.67], [1.49, 8.25, 45.65], [3.23, 7.19, 45.14], [0.24, 9.85, 45.14], [1.99, 0.23, 44.6], [5.01, 0.83, 44.63], [5.86, 9.08, 43.26], [2.95, 7.96, 43.24], [0.82, 0.82, 41.9], [3.8, 0.21, 41.87], [5.57, 9.86, 41.36], [2.58, 7.19, 41.36], [4.33, 8.23, 40.81], [1.36, 8.83, 40.84], [2.22, 1.08, 39.47], [5.29, 10.63, 39.46], [3.17, 8.82, 38.11], [0.16, 8.22, 38.08], [1.93, 7.2, 37.59], [4.92, 9.85, 37.56], [0.7, 0.23, 37.08], [3.68, 0.81, 37.1], [4.69, 9.12, 35.63], [1.73, 7.91, 35.66], [5.71, 0.78, 34.43], [2.7, 0.21, 34.42], [4.43, 9.95, 33.73], [1.52, 7.16, 33.75], [3.11, 8.41, 33.22], [0.25, 8.84, 33.23], [4.71, 8.41, 31.25], [0.72, 3.67, 50.85], [1.94, 6.15, 49.53], [4.89, 5.79, 49.55], [0.6, 4.55, 49.12], [3.56, 1.85, 48.87], [5.15, 3.07, 48.5], [2.35, 3.46, 48.48], [3.4, 6.33, 47.0], [0.44, 5.18, 47.12], [4.48, 3.45, 45.67], [1.49, 2.91, 45.65], [3.23, 1.86, 45.14], [0.24, 4.52, 45.14], [1.99, 5.56, 44.6], [5.01, 6.16, 44.63], [5.86, 3.75, 43.26], [2.95, 2.62, 43.24], [0.82, 6.15, 41.9], [3.8, 5.55, 41.87], [5.57, 4.52, 41.36], [2.58, 1.85, 41.36], [4.33, 2.9, 40.81], [1.36, 3.49, 40.84], [2.22, 6.42, 39.47], [5.29, 5.29, 39.46], [3.17, 3.49, 38.11], [0.16, 2.88, 38.08], [1.92, 1.86, 37.58], [4.93, 4.52, 37.58], [0.69, 5.59, 37.07], [3.67, 6.12, 37.09], [4.79, 3.82, 35.64], [1.62, 2.62, 35.68], [5.78, 6.11, 34.26], [2.78, 5.55, 34.25], [4.52, 4.5, 33.72], [1.44, 1.77, 33.8], [3.35, 2.73, 33.55], [0.19, 3.33, 33.08], [2.52, 3.45, 31.39]], "largest_force_eV_per_A": 0.066}, "notes_on_the_results": {"warnings": ["Zn₂SnO₄'s bare levels, and so the dipole, are those of its partly filled plane, and may be far from a real surface's. So may the line-up, where the crystals hardly bond.", "InF₃'s bare levels, and so the dipole, are those of its partly filled plane, and may be far from a real surface's. So may the line-up, where the crystals hardly bond.", "The joined cell has rearranged, moving an atom of F in InF₃ by 2.4 Å, and another search could end elsewhere.", "The crystals have begun to react or mix, and the values include that. These atoms have lost at least half of their shortest bonds to their own crystal, and are bonded to the other: 1 F of InF₃ (from In to Zn) and 1 F of InF₃ (from In to Sn).", "Alone, the slab of InF₃ has rearranged, moving an atom of F by 2.2 Å. Its bare levels are that slab's, and the work is measured against it.", "The calculated cell of InF₃ differs in shape from its measured one by over 5%, so the fit and the strains may not be the real crystal's.", "In the joined cell, through much of the slab of InF₃, some distances between neighbours have changed by about 0.3 Å beyond any strain, so it may no longer have the structure that is named."]}, "run_times": ["structure search with the learned potential PET-MAD and D3 (220 atoms): 1,255 s on 16 vCPUs (AMD EPYC).", "r²SCAN+rVV10 potentials and edges of a bulk crystal in our DFT code, 2 runs (8 to 14 atoms): 10 s each on 16 vCPUs (AMD EPYC).", "HSE06 band edges of a bulk crystal in our DFT code, 2 runs (8 to 14 atoms): 8 to 15 s each on 16 vCPUs (AMD EPYC, Intel Xeon).", "r²SCAN+rVV10 relaxation of a slab in our DFT code, 7 runs (80 to 220 atoms): 157 to 2,446 s each on 16 vCPUs (Intel Xeon).", "r²SCAN+rVV10 single point of a slab in our DFT code, 7 runs (80 to 220 atoms): 43 to 338 s each on 16 vCPUs (AMD EPYC, Intel Xeon)."]}